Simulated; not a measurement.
{"formula": "Th3N4", "space_group": "R-3m", "property": "relaxed structure and ground state", "method": {"name": "HSEsol", "program": "dft", "in_general": "The crystal is relaxed with density functional theory in a plane-wave PAW code, using HSEsol, a hybrid of PBEsol with a quarter of exact exchange at short range, with spin. DFT starts from a learned potential's guess (PET-MAD or PET-OMat) where that lies near the starting structure, and from the starting structure too where the guess goes far. A few collinear magnetic orders are tried wherever a moment survives, and the relaxation keeps the starting symmetry unless such an order lowers it. All this is at 0 K, for perfectly ordered crystals, without zero-point energy, spin–orbit coupling, a Hubbard U or long-range dispersion forces. Here r²SCAN relaxes each crystal first and searches its magnetic orders. HSEsol then relaxes it again on a coarser k-mesh, and its energy is corrected to the usual mesh by the change that r²SCAN shows between the two. In HSE06, where we tested it, that leaves an error of about 2 meV per atom in an insulator, and up to 20 in a metal. Where both functionals give a crystal no moments and a gap of over 0.15 eV, and r²SCAN shows that the coarser mesh displaces its structure, that is corrected in the same way.", "caveats": ["HSEsol keeps HSE06's screening length, which HSE06's authors chose partly by its agreement with 13 solids' measured band gaps, and this crystal may have been among them."]}, "notes": ["Thorium has no stable isotope, so this crystal is radioactive."], "structure": {"cell": {"a": 3.841, "c": 27.068}, "sites": [["Th", "3a", 0, 0, 0], ["Th", "6c", 0, 0, 0.222], ["N", "6c", 0, 0, 0.1324], ["N", "6c", 0, 0, 0.3771]], "relaxed_in": "HSEsol", "starting_structure": "a measured one from the Crystallography Open Database", "before_relaxation": {"space_group": "R-3m", "cell": {"a": 3.875, "c": 27.39}, "sites": [["Th", "3a", 0, 0, 0], ["Th", "6c", 0, 0, 0.2221], ["N", "6c", 0, 0, 0.132], ["N", "6c", 0, 0, 0.3766]]}}, "values": {"volume_Å3_per_atom": 16.47, "density_g_per_cm3": 10.83, "formation_energy_eV_per_atom": -1.785, "band_gap_eV": 2.28, "least_direct_gap_eV": 2.74, "magnetic_order": "none"}, "measured": ["Measured at an unlisted temperature: a = 3.875 Å and c = 27.390 Å (Bowman and Arnold, Acta Crystallographica B 27, 243, 1971; COD 2107066). The relaxed volume is 2.9% smaller. In the measured cell, the relaxed fractional coordinates put every atom within 0.02 Å of its measured place."], "notes_on_the_results": {"notes": ["Relaxed Th₃N₄: space group R-3m, 7 atoms in the primitive cell, 16.47 Å³ per atom, 10.83 g/cm³", "Neighbours: Th1 has 6 N at 2.51 Å and 12 Th (6 at 3.74 and 6 at 3.84 Å) [ThN₆ octahedron, angles 80 to 100°]. Th2 has 7 N (3 at 2.29, 1 at 2.42 and 3 at 2.88 Å) and 12 Th (3 at 3.73, 3 at 3.74 and 6 at 3.84 Å). N1 has 4 Th (3 at 2.29 and 1 at 2.42 Å). N2 has 6 Th (3 at 2.51 and 3 at 2.88 Å).", "Formation energy: −1.785 eV per atom, from fcc Th (space group Fm-3m) and N₂ molecules.", "Magnetism: no moments.", "r²SCAN had relaxed the crystal to 17.00 Å³ per atom.", "Band gap (HSEsol): 2.28 eV, indirect, from a point near k = (0.34, 0.34, 0) to the zone-boundary point k = (0, 0.5, 1). The least direct gap is 2.74 eV, at a point near k = (0.29, 0.35, 1). On this structure r²SCAN's gap is 1.74 eV, and its least direct gap is 2.16 eV. Here k is in the reciprocal axes of the conventional cell."]}, "run_times": {"this_calculation": ["r²SCAN single point, 4 runs (7 atoms): from 4 s (49 k-points) to 8 s (432 k-points) on 4 vCPUs (AMD EPYC), summing to 24 s.", "r²SCAN relaxation (7 atoms, 100 k-points, 7 steps): 10 s on 4 vCPUs (AMD EPYC).", "HSEsol relaxation (7 atoms, 49 k-points, 6 steps): 1.8 min on 16 vCPUs (AMD EPYC).", "r²SCAN single point with band energies, 2 runs (7 atoms, 100 k-points): 4 s (bands at 30 k-points) and 5 s (bands at 81 k-points) on 4 vCPUs (AMD EPYC).", "HSEsol single point with band energies (7 atoms, 100 k-points, bands at 3 k-points): 59 s on 16 vCPUs (Intel Xeon).", "Together these used 47 vCPU-minutes."]}}